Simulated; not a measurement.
{"formula": "TbO2", "space_group": "Fm-3m", "property": "relaxed structure and ground state", "method": {"name": "r²SCAN+rVV10", "program": "dft", "in_general": "The crystal is relaxed with density functional theory in a plane-wave PAW code, using r²SCAN+rVV10, with spin. That is r²SCAN, a meta-GGA functional, with the nonlocal rVV10 term for dispersion forces. DFT starts from a learned potential's guess (PET-MAD or PET-OMat) where that lies near the starting structure, and from the starting structure too where the guess goes far. A few collinear magnetic orders are tried wherever a moment survives, and the relaxation keeps the starting symmetry unless such an order lowers it. All this is at 0 K, for perfectly ordered crystals, without zero-point energy, spin–orbit coupling or a Hubbard U.", "caveats": ["Its ground states have the 4f electrons of Tb in the valence, without multiplets, so a moment is a spin moment alone."]}, "values": {"volume_Å3_per_atom": 12.05, "density_g_per_cm3": 8.77, "formation_energy_eV_per_atom": -3.468, "band_gap_eV": 1.11, "least_direct_gap_eV": 1.16, "magnetic_order": "antiferromagnetic", "net_spin_moment_μB_per_formula_unit": 0.0, "largest_atomic_spin_moment_μB": 6.41}, "structure": {"cell": {"a": 5.249}, "sites": [["Tb", "4a", 0, 0, 0], ["O", "8c", 0.25, 0.25, 0.25]], "relaxed_in": "r²SCAN+rVV10", "starting_structure": "a calculated one from the Materials Project", "before_relaxation": {"space_group": "Fm-3m", "cell": {"a": 5.472}, "sites": [["Tb", "4a", 0, 0, 0], ["O", "8c", 0.25, 0.25, 0.25]]}}, "notes_on_the_results": {"notes": ["Relaxed TbO₂: space group Fm-3m, 3 atoms in the primitive cell, 12.05 Å³ per atom, 8.77 g/cm³", "Neighbours: Tb has 8 O at 2.27 Å [TbO₈ cube]. O has 4 Tb at 2.27 Å. The shortest Tb–Tb distance is 3.71 Å.", "Formation energy: −3.468 eV per atom, from hcp Tb (space group P6_3/mmc, ferromagnetic in r²SCAN+rVV10) and O₂ molecules.", "Tb's 4f electrons are in the valence, without spin–orbit coupling or multiplets, so its moment is a spin moment alone.", "Magnetism: antiferromagnetic, with no net moment. Spins are opposed in half of the Tb–Tb pairs at 3.71 Å and in all at 5.25 Å. The spins form alternating (111) layers, 3.0 Å apart. The moments within atomic spheres, whose radii are about 0.4 of each atom's shortest bond and so grow with it, are Tb ±6.41, O ±0.11 μB.", "This is the lowest state found from five collinear starts. On the structure relaxed from parallel spins, rougher runs with fewer k-points give the states these energies in meV per Tb, by the share of Tb–Tb pairs that are opposed: this order (half at 3.71 Å and all at 5.25 Å), −8.2; 2/3 at 3.71 Å and 1/3 at 5.25 Å, −4.3; 1/3 at 3.71 Å and 1/3 at 5.25 Å, −2.1; 2/3 at 3.71 Å and none at 5.25 Å, −1.4; parallel, 0. With the full k-points, and relaxed only where that promised a gain, this state lies 8.1 meV per Tb below parallel spins. This order promised next to none, so its structure is the one to which the parallel start relaxed.", "Band gap (r²SCAN+rVV10): 1.11 eV, indirect. The least direct gap is 1.16 eV. That is in the zone of the magnetic cell, which is twice as large as the crystal's primitive cell and folds its bands."]}, "run_times": {"this_calculation": ["The learned potential PET-OMat, first guess at the structure, which DFT may not use (3 atoms): 10 s on 4 vCPUs (Intel Xeon).", "r²SCAN+rVV10 single point, 10 runs (spin-polarised): from 4 s (3 atoms, 7×7×7 k-mesh, light settings) to 20 s (12 atoms, 128 k-points, light settings) on 4 vCPUs, summing to 2.0 min.", "r²SCAN+rVV10 relaxation (3 atoms, 432 k-points, spin-polarised, 8 steps): 34 s on 4 vCPUs (Intel Xeon).", "r²SCAN+rVV10 single point with band energies, 3 runs (6 atoms, 512 k-points, spin-polarised): from 13 s (bands at 30 k-points) to 28 s (bands at 99 k-points) on 4 vCPUs, summing to 56 s.", "Together these used 15 vCPU-minutes."]}}